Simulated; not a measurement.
{"formula": "TlCu3Se2", "space_group": "C2/m", "property": "Seebeck coefficient against doping and temperature", "of": {"carriers": "electrons"}, "method": {"name": "Boltzmann equation at a constant relaxation time, on r²SCAN's bands with spin–orbit coupling", "program": "The DFT code and BoltzTraP2 26.3.1", "known_error": "In our tests on 18 doped crystals with gaps under 1 eV in r²SCAN, it missed 76 measured coefficients by 24 μV/K in the median, and nine in ten by under 100."}, "notes": ["BoltzTraP2 interpolated the bands from 498 k-points that symmetry leaves distinct, and misses further points near the edges by about 1 meV.", "The undoped values hang on the gap, and the coefficient above all on the assumption that electrons and holes have the same relaxation time.", "Each mass is that of one parabolic band with as many electrons and the same conductivity or Seebeck coefficient. Those are of the electrons alone, and count the undoped crystal's own among them.", "The values without an axis are for grains of all orientations side by side. In so low a symmetry the axes are the conductivity's principal ones, which are found anew at each doping and temperature.", "While one sign of carrier conducts, the coefficient depends on how the relaxation time changes with energy, and not on its length. The second set of values has scattering in proportion to the density of states, which in doped crystals missed measurements by more, nearly always falling short, and sometimes had the wrong sign.", "Doping only moves the Fermi level in the static crystal's bands, which is crude at 10²¹ per cm³. Phonon drag and polarons are left out, and whether the crystal can be so doped or so heated isn't calculated.", "The remaining notes are on the crystal's structure and ground state.", "The ground state's two gaps alone don't show whether spin–orbit coupling has inverted the bands.", "r²SCAN puts Cu's and Ag's filled d levels too high, so such a compound's gap is typically 0.6 to 1.1 eV too narrow, and can close.", "With spin–orbit coupling a gap in r²SCAN is usually too narrow, unless the bands are inverted, so it needn't be nearer the real one than the gap without."], "caution": "Some of these results are doubtful; see the notes after them.", "structure": {"cell": {"a": 14.901, "b": 3.908, "c": 8.649, "beta": 110.33}, "sites": [["Tl", "4i", 0.1386, 0, 0.0481], ["Cu", "4i", 0.057, 0, 0.4111], ["Cu", "4i", 0.3127, 0, 0.5472], ["Cu", "4i", 0.4195, 0, 0.3754], ["Se", "4i", 0.1925, 0, 0.674], ["Se", "4i", 0.4732, 0, 0.774]], "relaxed_in": "r²SCAN", "starting_structure": "a calculated one from the Materials Project"}, "values": {"net_doping_per_cm3": [1e+18, 1e+19, 1e+20, 1e+21], "seebeck_coefficient_microvolt_per_K": {"300 K": [-203, -252, -118, -38], "600 K": [-91, -146, -192, -72], "900 K": [-91, -104, -175, -101]}, "seebeck_coefficient_with_scattering_by_density_of_states_microvolt_per_K": {"300 K": [-252, -180, -47, -3], "600 K": [-138, -151, -108, -18], "900 K": [-113, -116, -120, -37]}, "seebeck_coefficient_by_axis_microvolt_per_K": {"best conducting": {"300 K": [-27, -250, -107, -40], "600 K": [54, -16, -185, -78], "900 K": [23, 8, -115, -107]}, "second": {"300 K": [-384, -244, -117, -34], "600 K": [-266, -266, -180, -68], "900 K": [-205, -209, -206, -100]}, "third": {"300 K": [-330, -283, -151, -39], "600 K": [-250, -274, -230, -70], "900 K": [-227, -231, -236, -93]}}, "conductivity_over_relaxation_time_1e18_per_ohm_m_s": {"300 K": [0.16, 0.79, 7.0, 50], "600 K": [1.8, 2.0, 6.6, 47], "900 K": [5.4, 5.5, 7.9, 43]}, "conductivity_over_relaxation_time_by_axis_1e18_per_ohm_m_s": {"best conducting": {"300 K": [0.23, 1.1, 9.5, 55], "600 K": [2.9, 2.9, 8.2, 52], "900 K": [8.3, 8.3, 9.9, 49]}, "second": {"300 K": [0.19, 0.89, 7.9, 54], "600 K": [1.7, 2.1, 7.4, 51], "900 K": [4.9, 5.2, 8.7, 47]}, "third": {"300 K": [0.058, 0.33, 3.7, 42], "600 K": [0.79, 0.96, 4.1, 38], "900 K": [2.9, 3.0, 5.2, 33]}}, "undoped_seebeck_coefficient_microvolt_per_K": {"300 K": -54, "600 K": -84, "900 K": -90}, "undoped_seebeck_coefficient_with_scattering_by_density_of_states_microvolt_per_K": {"300 K": -198, "600 K": -136, "900 K": -112}, "undoped_seebeck_coefficient_by_axis_microvolt_per_K": {"best conducting": {"300 K": 156, "600 K": 62, "900 K": 25}, "second": {"300 K": -400, "600 K": -265, "900 K": -205}, "third": {"300 K": -247, "600 K": -247, "900 K": -227}}, "undoped_conductivity_over_relaxation_time_1e18_per_ohm_m_s": {"300 K": 0.13, "600 K": 1.8, "900 K": 5.3}, "undoped_conductivity_over_relaxation_time_by_axis_1e18_per_ohm_m_s": {"best conducting": {"300 K": 0.23, "600 K": 2.9, "900 K": 8.3}, "second": {"300 K": 0.12, "600 K": 1.6, "900 K": 4.9}, "third": {"300 K": 0.042, "600 K": 0.78, "900 K": 2.9}}, "undoped_carriers_of_each_sign_per_cm3": {"300 K": 9.9e+17, "600 K": 1.7e+19, "900 K": 6.4e+19}, "fermi_level_above_the_conduction_band_bottom_eV": {"300 K": [-0.05, 0.0, 0.1, 0.31], "600 K": [-0.05, -0.03, 0.06, 0.29], "900 K": [-0.04, -0.03, 0.03, 0.27]}, "conductivity_mass_in_electron_masses": {"300 K": [0.36, 0.36, 0.4, 0.56], "600 K": [0.42, 0.42, 0.44, 0.6], "900 K": [0.5, 0.5, 0.51, 0.66]}, "seebeck_mass_in_electron_masses": {"300 K": [0.71, 0.73, 0.96, 1.3], "600 K": [0.97, 0.97, 1.1, 1.2], "900 K": [1.1, 1.1, 1.1, 1.2]}, "highest_power_factor_over_relaxation_time_1e10_W_per_m_K2_s": {"300 K": 11, "600 K": 31, "900 K": 48}, "doping_at_that_power_factor_per_cm3": {"300 K": 2e+20, "600 K": 3e+20, "900 K": 5e+20}, "seebeck_coefficient_at_that_power_factor_microvolt_per_K": {"300 K": -87, "600 K": -126, "900 K": -136}, "with_a_coefficient_of_at_least_100_microvolt_per_K": {"highest_power_factor_over_relaxation_time_1e10_W_per_m_K2_s": {"300 K": 10}, "doping_at_that_power_factor_per_cm3": {"300 K": 2e+20}, "seebeck_coefficient_at_that_power_factor_microvolt_per_K": {"300 K": -101}}, "gap_of_these_bands_eV": 0.16}, "ground_state": {"method": "r²SCAN", "program": "dft", "energy_above_hull_meV_per_atom": 20, "magnetic_order": "none"}, "notes_on_the_results": {"notes": ["The undoped crystal's own electrons and holes change the coefficient by 10 μV/K or more up to 10¹⁸ per cm³ at 300 K, up to 10²⁰ at 600 K and up to 10²⁰ at 900 K, and the second set's often at heavier doping and lower temperature too. Those values hang on the gap, and on giving electrons and holes the same relaxation time. r²SCAN usually makes a gap too narrow. HSE06 gives these bands a gap of 0.62 eV.", "The bands have a gap of 0.16 eV, against a gap of 0.28 eV without spin–orbit coupling.", "Within 0.3 eV of their bottom, the conduction bands have minima at a point near k = (0, 0.4, 0) (2 valleys) and at a point near k = (0.54, 0, 0.12) (2 valleys, 0.09 eV higher). Here k is in the reciprocal axes of the conventional cell. Valleys with a barrier of under 15 meV between them count as one.", "The highest power factor is sought among the dopings of 10¹⁷ to 10²¹ per cm³ that give the coefficient the carriers' own sign, and leave the Fermi level within 0.5 eV of the gap. At 300 K its coefficient is under 100 μV/K in size, so the carriers' own conduction of heat would leave a poor thermoelectric."]}, "run_times": {"this_property": ["r²SCAN+SOC single point with band energies, 5 runs (12 atoms, 96 k-points): from 33 s (bands at 110 k-points) to 92 s (bands at 128 k-points) on 16 vCPUs, summing to 4.1 min.", "BoltzTraP2, band interpolation and Boltzmann transport (12 atoms, 9 bands, 498 irreducible k-points): 7 s on 4 vCPUs (Intel Xeon).", "BoltzTraP2, band interpolation and search for valleys (12 atoms, 9 bands, 498 irreducible k-points): 5 s on 4 vCPUs (Intel Xeon).", "Together these used 67 vCPU-minutes."]}}